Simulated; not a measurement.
{"formula": "NiFe2V3(PO4)6", "space_group": "P1", "property": "refractive index and optical absorption", "method": {"name": "r²SCAN+U by independent particles, moved to HSE06's gap, without excitons, local fields, phonons or spin–orbit coupling", "program": "dft", "known_error": "We have no test on magnets, and in our tests on 54 other crystals with direct gaps over 1.2 eV, it missed the refractive index measured below the gap by 3% on average."}, "notes": ["In a magnet one shift for all transitions is crude, and those within an ion's own shell, which colour many such crystals, are missing.", "HSE06 can hold up moments and open a false gap in a compound that is really a metal, as many with one d electron or a mixed valence are.", "The onsets share the error of HSE06's gap. In our tests on 44 magnetic insulators of 3d metals, HSE06 missed the measured gap, mostly an edge of absorption, by 0.7 eV on average, and was usually too wide.", "Coordinates of k are in the reciprocal axes of the conventional cell.", "The remaining notes are on the crystal's structure and ground state.", "In our tests on oxides, the gap in r²SCAN with a U missed measured ones by 0.5 eV on average, and was about as often too wide as too narrow.", "r²SCAN+U can choose the wrong magnetic order, or give one to a crystal that really has none.", "With a U, an order of the d orbitals can distort a crystal far more than it really does."], "caution": "Some of these results are doubtful; see the notes after them.", "structure": {"cell": {"a": 8.345, "b": 8.426, "c": 8.431, "alpha": 60.79, "beta": 61.11, "gamma": 61.13}, "sites": [["Ni", "1a", 0, 0, 0], ["Fe", "1a", 0.3618, 0.3612, 0.3599], ["Fe", "1a", 0.8625, 0.8615, 0.8606], ["V", "1a", 0.2165, 0.2134, 0.2152], ["V", "1a", 0.5043, 0.5044, 0.5031], ["V", "1a", 0.7189, 0.7163, 0.7171], ["P", "1a", 0.1085, 0.3994, 0.8153], ["P", "1a", 0.3197, 0.9007, 0.6065], ["P", "1a", 0.4026, 0.8169, 0.1059], ["P", "1a", 0.607, 0.3188, 0.9018], ["P", "1a", 0.8153, 0.1073, 0.3997], ["P", "1a", 0.9036, 0.6065, 0.32], ["O", "1a", 0.0556, 0.2432, 0.8383], ["O", "1a", 0.1024, 0.4449, 0.3052], ["O", "1a", 0.126, 0.9021, 0.764], ["O", "1a", 0.1694, 0.3608, 0.9808], ["O", "1a", 0.2465, 0.8402, 0.0513], ["O", "1a", 0.2705, 0.4355, 0.617], ["O", "1a", 0.3062, 0.097, 0.4429], ["O", "1a", 0.3622, 0.9824, 0.167], ["O", "1a", 0.3773, 0.7458, 0.5261], ["O", "1a", 0.4339, 0.6204, 0.2705], ["O", "1a", 0.4437, 0.3023, 0.0991], ["O", "1a", 0.4813, 0.8625, 0.6728], ["O", "1a", 0.5263, 0.374, 0.7465], ["O", "1a", 0.6019, 0.8062, 0.9426], ["O", "1a", 0.6165, 0.2697, 0.4316], ["O", "1a", 0.6704, 0.4814, 0.864], ["O", "1a", 0.7493, 0.5223, 0.3756], ["O", "1a", 0.7651, 0.1271, 0.906], ["O", "1a", 0.8072, 0.9422, 0.5961], ["O", "1a", 0.8417, 0.055, 0.2427], ["O", "1a", 0.8627, 0.6695, 0.4828], ["O", "1a", 0.902, 0.7666, 0.13], ["O", "1a", 0.944, 0.5972, 0.8033], ["O", "1a", 0.9821, 0.1704, 0.3601]], "relaxed_in": "r²SCAN+U (U = 2.4 eV on Ni, 2.5 eV on Fe and 1 eV on V)", "starting_structure": "a calculated one from the Materials Project"}, "values": {"refractive_index_at_long_wavelengths": 1.98, "electronic_permittivity": 3.91, "refractive_index_at_589_nm": 2.11, "refractive_index_at_589_nm_by_polarisation": {"at 43° from b": 2.08, "at 24° from c": 2.12, "at 14° from a": 2.14}, "birefringence_at_long_wavelengths": 0.031, "birefringence_at_589_nm": 0.063, "abbe_number": null, "onset_of_direct_absorption_at_1_per_μm_eV": 1.36, "onset_above_band_gap_eV": 0.03, "onset_of_direct_absorption_at_10_per_μm_eV": 2.75, "direct_absorption_at_589_nm_per_μm": 0.76, "efficiency_of_an_ideal_solar_cell_0.5_μm_thick_by_direct_absorption_percent": 18.5}, "ground_state": {"method": "r²SCAN+U", "program": "dft", "energy_above_hull_meV_per_atom": 37, "magnetic_order": "ferrimagnetic", "kind_of_order_is_decided_in_this_method": false}, "notes_on_the_results": {"notes": ["Every transition is moved up by 0.67 eV, which makes the least direct gap 1.35 eV, as in HSE06. That is also its band gap, to within 0.02 eV.", "The transition across r²SCAN+U's least direct gap, at a point near k = (0.29, 0.05, −0.21), is forbidden or nearly so: its Kane energy 2|p|²/m is under 0.01 eV. No transition at that point up to 3.0 eV higher has a mean Kane energy of 1 eV.", "Some polarisation reaches 1 per μm at 1.35 eV, but from 1.44 to 1.62 eV none does, and only at 2.33 eV do they all. The first polarisation lies at 58° from b and the last at 25° from b, 78° apart. In between, the strongest absorption falls back to 0.00 per μm, at 1.54 eV.", "Up to 8 eV, the mean ε₂, smoothed by 0.1 eV, has 5 peaks, of which the lowest in energy and the most prominent are 0.73 at 2.4 eV, 2.6 at 3.5 eV, 2.0 at 5.4 eV and 1.9 at 6.7 eV.", "Light of 589 nm lies above the direct gap, so the index there is the real part of a complex one, which we haven't tested and which can change fast with the wavelength. The mean index rises by 0.0450 from 656 to 486 nm, for an Abbe number of 24.8, which doesn't count, since the crystal absorbs at or near those wavelengths.", "Sunlight (AM1.5G) offers 35.2 mA/cm² above the band gap of 1.33 eV, of which a film 500 nm thick on a mirror, with no reflection at its front, absorbs 19.8. With only the radiative loss of a perfect absorber with that gap, a film's efficiency would be 18.5%.", "A weaker band lies below the main absorption, and the onset at 1 per μm may be either's.", "The remaining notes are on the crystal's structure and ground state.", "The crystal's structure is within 0.1 Å of space group R3.", "The crystal's relaxation began in space group R3 with 36 atoms in the primitive cell, and didn't keep that symmetry.", "The magnetic order is undecided, since the lowest states are too close to rank with confidence.", "The gap depends on the order: in r²SCAN+U and on the same k-points, another state, with opposed spins and no net moment, has a gap that is 0.07 eV narrower."]}, "run_times": {"this_property": ["HSE06 single point with band energies (36 atoms, 3×3×3 k-mesh, bands at 11 k-points, spin-polarised): 2.6 min on 32 vCPUs (AMD EPYC).", "r²SCAN+U single point with independent-particle optics (36 atoms, 144 k-points, 36-point k-mesh for the optics, 260 bands, k·p interpolation between the k-points, spin-polarised): 5.4 min on 16 vCPUs (AMD EPYC).", "r²SCAN+U single point with independent-particle optics (36 atoms, 144 k-points, 1 k-point for the optics, 75 empty bands, spin-polarised): 12 min on 16 vCPUs (AMD EPYC).", "Together these used 6.1 vCPU-hours."]}}